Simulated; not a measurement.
{"material": "amorphous Y₂O₃", "defect": "H in place of O", "method": "These results are calculated by density functional theory, in the hybrid HSE06 unless a key names another functional. The film is modelled by 6 periodic cells, with no surface, which were chosen from 12 for a low energy and a wide gap. First the learned potential PET-MAD-S 1.6 quenched them from the melt at about 600 K/ps, with springs to keep hot anions from pairing. r²SCAN then aged each by keeping whichever of over 100 local disturbances lowered it, and r²SCAN+rVV10 relaxed it to zero stress. Plain r²SCAN then relaxed its atoms once more. Each site is a random O atom of a cell. The film only relaxes about the defect, and isn't melted or annealed with it, so an impurity that was there during growth may be bonded otherwise. Our plane-wave PAW DFT code relaxed each charge at fixed volume and spin, first in r²SCAN (500 eV) from distorted starts and from the neighbouring charges' structures, and then in HSE06 (450 eV) from the best of those, at the k-point (¼, ¼, ¼), with Γ too for the band edges. Spin–orbit coupling and zero-point motion are left out. Charged cells have Kumagai and Oba's correction, and vertical levels that of Gake et al., both in our own code, with the film's dielectric constants from perturbation theory in r²SCAN, at Γ in one to three of its cells.", "known_error": "In our tests, mostly on vacancies, H and main-group guests in oxides and nitrides, a site's thermodynamic level in HSE06 moved by 0.05 eV in VASP at the same structures (root mean square), by 0.2 in a cell four times as large, and by 0.2 with 60% more starts, which moved a mean of six sites by 0.1. Most hardly moved, and a few by 1 eV or more. Those starts moved HSE06's vertical levels by 0.4 eV, and formation energies in both HSE06 and r²SCAN by 0.2, apart from two sites in Si₃N₄. Where we compared them, HSE06's gaps of such cells lay from about 1.5 eV under measured ones (SiO₂ and AlN) to about 1 over (Nb₂O₅), so whether a level near an edge is in a real film's gap isn't settled.", "check_against_measurements": "In HSE06, eleven vertical levels in amorphous oxides were 0.9 eV from measured absorption, photoemission and detrapping energies (root mean square), which misses our bar of 0.6, though an absorption also has the attraction that these leave out. The error in a change was 1.2 eV, against 2.1 for predicting none. HSE06's thermodynamic levels in two silicate glasses failed against redox potentials in melts: under 80% of pairs were in order, and changes were worse than predicting none. A melt compensates each charge and these cells don't, and the errors follow the defect's charge, by about 1 eV for each unit.", "definitions": "A level is the Fermi level at which two relaxed charges are equal in energy, whatever barrier lies between them. A vertical level keeps the atoms of its first charge, and has no attraction between electron and hole. Each method's edges are its own highest filled and lowest empty levels of the same cell with nothing added. They can be tail states, and they and the film's own traps can lie on the miscoordinated atoms that a fast quench leaves. U is the level at which a charge gains an electron less that at which it loses one. It is given only at sites where every carrier is on or beside the defect, so its mean needn't be the difference of the mean levels. A carrier counts as spread if under about half of it lies in a sphere of 15 atoms' volume. So small a cell can't hold a shallow, hydrogen-like state. A state with no unpaired electron is spin-restricted. Each method has its own state of each charge, which is the lowest that it found, except that one with a spread carrier has to be 0.7 eV lower to count, and one with a carrier trapped elsewhere 0.5 eV. Charges that weren't tried can be lower, as the film itself can trap further carriers. A bond is any contact within 0.45 Å of the covalent radii's sum that no third atom bridges at over 80°. Formation energies have the Fermi level at the method's own valence edge, and exchange atoms with H₂ molecules and O₂ molecules. They leave out what the glass itself gained, where undoing the defect shows a gain. An atom's spin or share is that in its Voronoi cell.", "charges_tried": ["+1", "0", "−1"], "site": "1 of 6", "place_angstrom": [2.92, 2.34, 5.83], "bonds_of_the_O_that_was_there_in_r2scan": "Y at 2.18, Y at 2.31, Y at 2.42, Y at 2.46 Å", "the_host_cells_atoms_by_number_of_bonds_in_r2scan": {"O": {"3": 5, "4": 50, "5": 8}, "Y": {"5": 7, "6": 25, "7": 10}}, "structure_before_relaxing_made_from_the_r2scan_host": {"lattice_angstrom": [[11.447, -0.63, -0.244], [-0.638, 11.466, -0.022], [-0.244, -0.023, 11.673]], "positions_angstrom": {"O1": [-1.3, 8.05, 9.41], "O2": [4.0, 6.81, 1.07], "O3": [8.8, 2.86, 5.85], "O4": [5.78, 7.63, 10.73], "O5": [1.81, 8.59, 10.9], "O6": [0.43, 0.44, 5.36], "O7": [6.65, 5.48, 5.06], "O8": [5.07, 10.52, 9.45], "O9": [8.83, 3.55, 8.6], "O10": [-0.7, 9.16, 1.56], "O11": [3.19, 5.46, 10.07], "O12": [2.24, 10.98, 5.9], "O13": [8.28, -0.29, 6.14], "O14": [6.26, 0.09, 3.66], "O15": [3.52, 0.38, 0.17], "O16": [0.03, 3.44, 5.48], "O17": [-0.06, -0.43, 8.0], "O18": [3.64, 8.21, 5.31], "O19": [1.57, 3.21, 3.0], "O20": [1.84, 8.87, 2.62], "O21": [0.8, 0.23, 2.47], "O22": [4.72, 2.77, 2.0], "O23": [3.01, 5.08, 6.77], "O24": [7.94, 8.95, 0.89], "O25": [8.37, 0.71, 9.54], "O26": [5.53, 4.9, 7.53], "O27": [2.99, 2.26, 8.83], "O28": [9.39, 0.52, 3.33], "O29": [6.64, 1.1, 11.92], "O30": [5.51, 8.12, 3.34], "O31": [0.7, 2.22, -0.08], "O32": [1.08, 6.11, 1.84], "O33": [-0.35, 8.97, 4.67], "O34": [5.81, 2.56, 5.43], "O35": [0.27, 5.18, 10.81], "O36": [4.89, 10.85, 6.35], "O37": [9.27, 5.97, 3.02], "O38": [9.59, -0.06, 0.45], "O39": [6.35, 5.49, 1.85], "O40": [11.61, 1.63, 8.48], "O41": [9.11, 3.28, -0.02], "O42": [0.09, 5.55, 8.01], "O43": [2.23, 10.83, 8.69], "O44": [5.15, 9.82, 0.6], "O45": [5.81, 1.82, 8.56], "O46": [5.98, 4.23, 10.79], "O47": [6.59, 8.0, 6.32], "O48": [10.36, 3.0, 2.43], "O49": [-0.21, 10.53, -0.76], "O50": [1.36, 8.22, 7.58], "O51": [3.91, 5.42, 4.12], "O52": [8.22, 9.22, 4.02], "O53": [7.69, 6.01, 8.68], "O54": [8.14, 9.51, 9.65], "O55": [3.49, 0.3, 3.05], "O56": [7.76, 3.11, 3.06], "O57": [9.33, 6.18, -0.13], "O58": [0.42, 6.11, 4.71], "O59": [4.09, 7.62, 8.34], "O60": [9.28, 5.51, 5.91], "O61": [2.62, 3.92, 0.46], "O62": [9.37, 8.07, 6.42], "Y63": [1.16, 10.48, 4.11], "Y64": [1.22, 10.2, 0.86], "Y65": [7.77, 1.39, 4.68], "Y66": [0.34, 4.14, 1.16], "Y67": [1.62, 0.89, 7.28], "Y68": [4.86, 6.48, 6.02], "Y69": [3.28, 9.46, 7.07], "Y70": [6.36, 11.52, 7.91], "Y71": [11.13, 6.74, 6.16], "Y72": [5.57, 5.92, 9.46], "Y73": [9.8, 5.29, 9.64], "Y74": [4.41, 0.82, 4.96], "Y75": [7.59, 4.46, 6.9], "Y76": [2.62, 1.95, 1.62], "Y77": [8.35, 4.93, 1.28], "Y78": [1.99, 4.41, 4.89], "Y79": [5.32, 0.27, 1.66], "Y80": [4.69, 4.58, 0.61], "Y81": [-2.12, 10.66, 2.46], "Y82": [8.75, 1.7, 1.48], "Y83": [0.02, 1.93, 3.84], "Y84": [0.39, 9.52, 9.13], "Y85": [10.55, 3.02, 7.24], "Y86": [8.13, 7.09, 4.72], "Y87": [9.85, 4.14, 4.25], "Y88": [2.1, 6.53, 0.02], "Y89": [10.53, 0.22, 10.05], "Y90": [3.43, 7.42, 3.22], "Y91": [7.4, 2.61, 10.11], "Y92": [9.57, 10.1, 5.76], "Y93": [6.12, 7.79, 1.3], "Y94": [7.08, 10.56, -0.57], "Y95": [2.21, 6.3, 8.28], "Y96": [4.32, 3.16, 7.29], "Y97": [4.16, 0.7, 9.82], "Y98": [1.54, 3.42, 10.1], "Y99": [4.05, 8.82, 10.4], "Y100": [8.08, 8.0, 8.1], "Y101": [6.09, 9.63, 4.83], "Y102": [5.78, 4.07, 3.63], "Y103": [9.33, 8.27, 11.15], "Y104": [-0.12, 7.55, 2.96], "H105": [2.92, 2.34, 5.83]}}, "gap_in_hse06_ev": 5.4, "gap_in_r2scan_ev": 4.39, "levels": [{"charges": "+1/0", "above_valence_edge_in_hse06_ev": 4.79, "below_conduction_edge_in_hse06_ev": 0.62, "above_valence_edge_in_r2scan_ev": 3.98, "notes_on_hse06": ["Here the spin changes on the atoms beside the H, and hardly on the H itself."]}, {"charges": "0/−1", "above_valence_edge_in_hse06_ev": 5.17, "below_conduction_edge_in_hse06_ev": 0.23, "above_valence_edge_in_r2scan_ev": 3.85, "notes_on_hse06": ["Here the spin changes on the atoms beside the H, and hardly on the H itself."]}], "vertical_levels": [{"from_charge": "+1", "to_charge": "0", "above_valence_edge_in_hse06_ev": 5.7, "below_conduction_edge_in_hse06_ev": -0.29, "notes_on_hse06": ["Here it lies within the conduction band."]}, {"from_charge": "0", "to_charge": "+1", "above_valence_edge_in_hse06_ev": 3.72, "below_conduction_edge_in_hse06_ev": 1.69}, {"from_charge": "−1", "to_charge": "0", "above_valence_edge_in_hse06_ev": 4.12, "below_conduction_edge_in_hse06_ev": 1.28}], "u_by_charge_in_hse06_ev": {"0": 0.39}, "states_in_hse06": [{"charge": "+1", "unpaired_electrons": 0, "lowest_of_the_charges_tried_at_fermi_levels": "below 4.79 eV", "formation_energy_in_hse06_ev": 0.78, "formation_energy_in_r2scan_ev": 1.79, "correction_included_in_hse06_ev": 0.05, "bonds_of_the_added_H": "Y at 2.22, Y at 2.36, Y at 2.54 Å", "unpaired_electrons_tried_in_either_method": [0], "starts": {"HSE06": 1, "r²SCAN": 8}, "largest_force_ev_per_angstrom": 0.031, "relaxed_positions_of_atoms_that_moved_over_0.15_angstrom": {"O23": [2.99, 4.95, 6.69], "O46": [5.85, 4.16, 10.67], "Y78": [1.92, 4.61, 4.77]}}, {"charge": "0", "unpaired_electrons": 1, "carriers": "on or beside the defect", "lowest_of_the_charges_tried_at_fermi_levels": "above 4.79 eV and below 5.17 eV", "formation_energy_in_hse06_ev": 5.57, "formation_energy_in_r2scan_ev": 5.76, "bonds_of_the_added_H": "Y at 2.26, Y at 2.43, Y at 2.56, Y at 2.57 Å", "atoms_with_most_spin": [{"atom": "Y96", "spin": 0.23, "from_the_added_atom_angstrom": 2.3, "bonds": "O at 2.16, O at 2.21, H at 2.26, O at 2.36, O at 2.40, O at 2.47 Å"}, {"atom": "Y74", "spin": 0.18, "from_the_added_atom_angstrom": 2.4, "bonds": "O at 2.22, O at 2.22, O at 2.25, O at 2.25, O at 2.34, H at 2.43 Å"}, {"atom": "H105", "spin": 0.11}], "other_minima": [{"uncorrected_energy_over_this_in_hse06_ev": -0.31, "unpaired_electrons": 1, "carriers": "some trapped elsewhere in the film"}, {"uncorrected_energy_over_this_in_hse06_ev": 0.2, "unpaired_electrons": 1}], "unpaired_electrons_tried_in_either_method": [1], "starts": {"HSE06": 3, "r²SCAN": 12}, "largest_force_ev_per_angstrom": 0.038, "relaxed_positions_of_atoms_that_moved_over_0.15_angstrom": {"O18": [3.53, 8.05, 5.35], "O36": [4.95, 10.68, 6.33], "Y74": [4.51, 0.7, 5.05], "Y78": [1.93, 4.56, 4.79]}}, {"charge": "−1", "unpaired_electrons": 0, "carriers": "on or beside the defect", "lowest_of_the_charges_tried_at_fermi_levels": "above 5.17 eV", "formation_energy_in_hse06_ev": 10.74, "formation_energy_in_r2scan_ev": 9.61, "correction_included_in_hse06_ev": 0.12, "bonds_of_the_added_H": "Y at 2.13, Y at 2.23, Y at 2.25 Å", "other_minima": [{"uncorrected_energy_over_this_in_hse06_ev": -0.46, "unpaired_electrons": 2, "carriers": "some trapped elsewhere in the film"}, {"uncorrected_energy_over_this_in_hse06_ev": -0.09, "unpaired_electrons": 2, "carriers": "some trapped elsewhere in the film"}], "unpaired_electrons_tried_in_either_method": [0, 2], "starts": {"HSE06": 4, "r²SCAN": 15}, "largest_force_ev_per_angstrom": 0.038, "relaxed_positions_of_atoms_that_moved_over_0.15_angstrom": {"O3": [8.96, 2.9, 5.79], "O16": [0.19, 3.48, 5.48], "O22": [4.8, 2.9, 1.77], "O30": [5.46, 8.34, 3.25], "O32": [0.93, 6.14, 1.78], "O34": [6.27, 1.93, 6.32], "O36": [4.94, 10.64, 6.38], "O45": [5.67, 1.89, 8.94], "O46": [6.11, 4.37, 10.8], "O51": [3.91, 5.59, 4.0], "Y67": [1.63, 0.77, 7.42], "Y70": [6.22, 11.75, 7.79], "Y74": [4.54, 0.79, 5.06], "Y76": [2.79, 2.07, 1.75], "Y78": [2.08, 4.52, 4.76], "Y80": [4.67, 4.7, 0.47], "Y90": [3.46, 7.58, 3.21], "Y96": [4.42, 3.07, 7.37], "Y102": [5.69, 4.12, 3.49], "H105": [3.01, 2.0, 6.18]}}]}